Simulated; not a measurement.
{"formula": "Ni2TaAl", "space_group": "Fm-3m", "property": "relaxed structure and ground state", "method": {"name": "vdW-DF2", "program": "VASP 6.6.1", "in_general": "The crystal is relaxed with density functional theory in VASP, a plane-wave PAW code, using vdW-DF2, a nonlocal van der Waals functional, with spin. DFT starts from a learned potential's guess (PET-MAD or PET-OMat) where that lies near the starting structure, and from the starting structure too where the guess goes far. A few collinear magnetic orders are tried wherever a moment survives, and the relaxation keeps the starting symmetry unless such an order lowers it. All this is at 0 K, for perfectly ordered crystals, without zero-point energy, spin–orbit coupling or a Hubbard U. VASP gives the energies, forces and stresses, and our own optimiser moves the atoms and the cell, with the stress corrected for the finite cutoff."}, "structure": {"cell": {"a": 6.093}, "sites": [["Ni", "8c", 0.25, 0.25, 0.25], ["Ta", "4a", 0, 0, 0], ["Al", "4b", 0.5, 0.5, 0.5]], "relaxed_in": "vdW-DF2", "starting_structure": "a calculated one from the Materials Project", "before_relaxation": {"space_group": "Fm-3m", "cell": {"a": 5.935}, "sites": [["Ni", "8c", 0.25, 0.25, 0.25], ["Ta", "4a", 0, 0, 0], ["Al", "4b", 0.5, 0.5, 0.5]]}}, "values": {"volume_Å3_per_atom": 14.14, "density_g_per_cm3": 9.55, "formation_energy_eV_per_atom": -0.45, "band_gap_eV": 0.0, "magnetic_order": "none"}, "notes_on_the_results": {"notes": ["Relaxed Ni₂TaAl: space group Fm-3m, 4 atoms in the primitive cell, 14.14 Å³ per atom, 9.55 g/cm³", "Neighbours: Ni has 4 Al at 2.64 Å, 4 Ta at 2.64 Å and 6 Ni at 3.05 Å. Ta has 8 Ni at 2.64 Å and 6 Al at 3.05 Å. Al has 8 Ni at 2.64 Å and 6 Ta at 3.05 Å.", "Formation energy: −0.450 eV per atom, from ferromagnetic fcc Ni (space group Fm-3m), bcc Ta (space group Im-3m) and fcc Al (space group Fm-3m).", "Magnetism: no moments. No lower state came from starting with parallel spins.", "Band gap (vdW-DF2): none, so it is a metal. The density of states at the Fermi level, averaged over about 0.1 eV, is 0.57 per eV per atom."]}, "run_times": {"this_calculation": ["VASP, vdW-DF2 single point, 4 runs (4 atoms, light settings): from 20 s (432 k-points) to 49 s (432 k-points, spin-polarised) on 16 vCPUs, summing to 2.5 min.", "The learned potential PET-OMat, finite-difference Hessian to precondition DFT's relaxation, 2 runs (4 atoms): 8 to 9 s each on 4 vCPUs (Intel Xeon).", "VASP, vdW-DF2 relaxation, 2 runs (4 atoms, 3 steps): 70 s (7×7×7 k-mesh) and 2.5 min (2,000 k-points) on 16 vCPUs (AMD EPYC).", "VASP, vdW-DF2 single point with band energies (4 atoms, 9×9×9 k-mesh, bands at 72 k-points): 75 s on 16 vCPUs (AMD EPYC).", "Together these used 2.0 vCPU-hours."]}}